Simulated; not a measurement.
{"formula": "LiScBr4", "space_group": "P2/m", "property": "Bader charges", "method": {"name": "r²SCAN+rVV10, with Bader's analysis of the density", "program": "our DFT code", "known_error": "In our tests on over 100 crystals, our DFT code's and VASP's mean charges of an element differed by 0.01 e in the median, and by about 0.3 e at most, in perchlorates, where our DFT code's match a calculation with all the electrons."}, "notes": ["A Bader charge is not an oxidation state: in a salt it's usually smaller, and in an alloy it also counts how the atoms share the space.", "Our own script averages the atoms' charges, and gives any maximum of the density on a bond between two like atoms of a non-metal or metalloid to those atoms.", "The remaining notes are on the crystal's structure and ground state.", "The gap of a halide in r²SCAN+rVV10 is typically 25 to 35% too narrow, by our tests."], "values": {"mean_charges_e": {"Li": 0.91, "Sc": 1.92, "Br": -0.71}, "mean_basin_volumes_Å3": {"Li": 3.8, "Sc": 10.3, "Br": 36.2}}, "structure": {"cell": {"a": 6.649, "b": 3.854, "c": 6.211, "beta": 90.72}, "sites": [["Li", "1a", 0, 0, 0], ["Sc", "1e", 0.5, 0.5, 0], ["Br", "2m", 0.3379, 0, 0.7522], ["Br", "2n", 0.1794, 0.5, 0.2357]], "relaxed_in": "r²SCAN+rVV10", "starting_structure": "a calculated one from the Alexandria database"}, "ground_state": {"method": "r²SCAN+rVV10", "program": "our DFT code", "energy_above_hull_meV_per_atom": 12, "magnetic_order": "none"}, "run_times": {"this_property": ["Our DFT code, r²SCAN+rVV10 single point with Bader charges (6 atoms, 224 k-points): 20 s on 4 vCPUs (Intel Xeon)."]}}